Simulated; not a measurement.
{"formula": "Sc2VIr5B2", "space_group": "P4/mbm", "property": "surface energy and work function", "of": {"face": "(3 1 1)", "terminations": ["2 Ir, with ScIrB at 0.58 Å beneath it as cut", "ScIrB, with Sc at 0.17 Å beneath it as cut"]}, "method": {"name": "r²SCAN on a slab", "program": "dft"}, "notes": ["Those differ slightly, which adds to the error of any difference between the runs, and can by itself fail a check.", "The slab's two sides differ, so its energy and stress are their means, and any pair of numbers is in the order of the terminations.", "The slab is bare and stoichiometric. A learned potential (PET-OMat) chose its cut and starting positions, from which r²SCAN relaxed it, with its middle held.", "The values leave out spin–orbit coupling.", "The remaining notes are on the crystal's structure and ground state.", "r²SCAN can give a metal moments that are too large, or that the real one lacks, and can choose the wrong order."], "caution": "Some of these results are doubtful; see the notes after them.", "values": {"mean_surface_energy_J_per_m2": null, "work_function_eV": null}, "structure": {"cell": {"a": 9.37, "c": 3.065}, "sites": [["Sc", "4g", 0.1765, 0.6765, 0], ["V", "2a", 0, 0, 0], ["Ir", "2c", 0, 0.5, 0.5], ["Ir", "8j", 0.0706, 0.2184, 0.5], ["B", "4g", 0.3775, 0.8775, 0]], "relaxed_in": "r²SCAN", "starting_structure": "a measured one from the Crystallography Open Database", "slab": {"atoms": 100, "thickness_A": 10.7, "surface_cell": {"a": 9.86, "b": 13.13, "gamma": 102.6}}}, "ground_state": {"method": "r²SCAN", "program": "dft", "energy_above_hull_meV_per_atom": 19, "magnetic_order": "antiferromagnetic"}, "notes_on_the_results": {"notes": ["The slab, or the cell that it's set against, may not have kept the crystal's state of spins and orbitals. So its figures are unreliable, and none is given as a value.", "The cut breaks 19.0 Sc–Ir (2.80 to 2.95 Å), 17.4 Ir–Ir (2.72 to 3.06 Å), 9.5 Ir–B (2.19 to 2.23 Å), 6.3 V–Ir (2.64 Å), 4.7 Sc–B (2.66 to 2.85 Å), 4.7 Sc–V (3.45 Å), 3.2 Sc–Sc (3.06 Å) and 1.6 V–V (3.06 Å) bonds per nm², for the two new faces together."], "on_the_method": {"known_error": "None applies, since it gives no value."}}, "run_times": {"this_property": ["The learned potential PET-OMat, first guess at the structure, which DFT may not use (20 atoms): 10 s on 4 vCPUs (AMD EPYC).", "The learned potential PET-OMat, screening and relaxations of candidate slabs, 4 runs: from 62 s (at most 111 atoms, 2 faces) to 2.1 min (at most 96 atoms, 1 face) on 16 vCPUs, summing to 6.3 min.", "r²SCAN relaxation in a fixed cell, 2 runs (100 atoms, 12 k-points, spin-polarised, cell with vacuum, 7 steps): 19 to 29 s each on one H100 GPU.", "r²SCAN single point (100 atoms, 30 k-points, spin-polarised, cell with vacuum): 2.7 min on one H100 GPU.", "r²SCAN single point (20 atoms, 930 k-points, spin-polarised): 8 s on one H100 GPU.", "r²SCAN single point (100 atoms, 30 k-points, spin-polarised, cell with vacuum): 8.7 min on 32 vCPUs (Intel Xeon).", "r²SCAN single point (20 atoms, 756 k-points, spin-polarised): 1.7 min on 16 vCPUs (Intel Xeon 6975P-C).", "r²SCAN relaxation in a fixed cell, 3 runs (40 atoms, spin-polarised, cell with vacuum): from 1.8 min (36 k-points, 7 steps) to 13 min (48 k-points, 6 steps) on 16 vCPUs, summing to 18 min.", "r²SCAN single point, 6 runs (spin-polarised): from 31 s (20 atoms, 900 k-points) to 13 min (80 atoms, 54 k-points, cell with vacuum) on 16 vCPUs, summing to 29 min.", "r²SCAN relaxation in a fixed cell (80 atoms, 24 k-points, spin-polarised, cell with vacuum, 7 steps): 2.9 h on 16 vCPUs (Intel Xeon).", "Together these used 66 vCPU-hours and 3.6 min of an H100.", "These runs were for 6 cuts of its faces together."]}}